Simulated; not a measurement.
{"formula": "RhAu2Sn4", "space_group": "C2/m", "property": "plasma frequency and Fermi velocity", "method": {"name": "r²SCAN", "program": "The DFT code and BoltzTraP2 26.3.1", "known_error": "In our tests on 28 metals, its plasma frequencies missed the measured ones by 13% in the median and were mostly too high, most of all in the magnets Fe and FeSn, at 1.7 and 2.6 times the measured."}, "notes": ["BoltzTraP2 interpolated the bands from 952 irreducible k-points. The sums over the Fermi surface are at 300 K, without spin–orbit coupling. The plasma frequency is Drude's, unscreened. All electrons are taken to have one mean free path λ, which isn't calculated. Correlations that make electrons heavier are left out."], "structure": {"cell": {"a": 13.028, "b": 4.096, "c": 6.825, "beta": 119.93}, "sites": [["Rh", "2a", 0, 0, 0], ["Au", "4i", 0.257, 0, 0.2707], ["Sn", "4i", 0.1015, 0, 0.4513], ["Sn", "4i", 0.3811, 0, 0.0408]], "relaxed_in": "r²SCAN", "starting_structure": "a calculated one from the Alexandria database"}, "values": {"plasma_frequency_eV": 5.33, "rms_fermi_velocity_1e5_m_per_s": 8.34, "resistivity_times_mean_free_path_1e-16_ohm_m2": 15.2, "lowest_plasma_frequency_eV": 4.25, "highest_plasma_frequency_eV": 6.58, "resistivity_times_mean_free_path_along_best_axis_1e-16_ohm_m2": 10.5, "resistivity_times_mean_free_path_along_worst_axis_1e-16_ohm_m2": 22.3}, "ground_state": {"method": "r²SCAN", "program": "dft", "energy_above_hull_meV_per_atom": 13, "magnetic_order": "none"}, "notes_on_the_results": {"notes": ["The plasma frequency is 6.58 eV along b, 4.87 at 18° from [10−1] and 4.25 at 21° from [101], with a root mean square of 5.33. On their own k-mesh, these sums have 0.35 states per eV and atom at the Fermi level.", "The resistivity times λ is 10.5 × 10⁻¹⁶ Ω m² along b, 17.2 at 14° from [10−1] and 22.3 at 24° from [101], with a harmonic mean of 15.2."]}, "run_times": {"this_property": ["r²SCAN single point with band energies, 5 runs (7 atoms, 288 k-points): from 13 s (bands at 137 k-points) to 23 s (bands at 952 k-points) on 16 vCPUs (AMD EPYC), summing to 92 s.", "BoltzTraP2, band interpolation and Boltzmann transport, 3 runs (7 atoms, 6 bands): from 8 s (952 irreducible k-points) to 11 s (137 irreducible k-points) on 4 vCPUs (AMD EPYC), summing to 28 s.", "Together these used 26 vCPU-minutes."]}}